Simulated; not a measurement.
{"formula": "CaPd4Al8", "space_group": "I4/mmm", "property": "orbital make-up of the electronic states", "method": {"name": "r²SCAN, with Löwdin's projections of the states", "program": "our DFT code", "known_error": "In our tests on 61 crystals, our DFT code and VASP agreed within 0.05 eV on a centre and 1 point on a share nine times in ten, but another choice of orbitals often changes a share by 10 to 60% of itself, and typically moves a centre by 0.1 eV, or by 0.3 for an early metal's d and 0.7 for a metal's p."}, "notes": ["Our DFT code projects the states on free atoms' orbitals, made orthogonal by Löwdin's method, and our own script averages over energy, so counts and shares are approximate.", "A shell's centre is the mean energy of the middle 80% of its filled states, over all its element's atoms, and its marks are the means around their 10% and 90% points. Its count includes its share of the bonds, so a formally empty shell has one too.", "Energies are from the Fermi level, and states are counted down to −12 eV, or −17 for Al 3p. A shell may have gaps between its marks, so its centre is a mean and needn't be a level. Weight in a distant band can pull a mark far out, and the centre too.", "Densities of states are of both spins, and are converged to about 5%, except beside narrow peaks and in dips. Those at the Fermi level are averaged over about 0.1 eV, so beside a steep edge they take in its tail.", "The rest of the states lies in shells that aren't named, such as most elements' outer s, or in no orbital, as between the atoms. Most metals' empty p shells aren't projected on, so their neighbours' counts and shares take in part of that weight.", "The empty d shell of Ca is projected on for the shares, and not for the counts.", "The d shell of Ca is wide enough to take in part of the neighbours' states, so its weight at the Fermi level can be too high."], "structure": {"cell": {"a": 8.811, "c": 5.407}, "sites": [["Ca", "2a", 0, 0, 0], ["Pd", "8f", 0.25, 0.25, 0.25], ["Al", "8i", 0.3485, 0, 0], ["Al", "8j", 0.2762, 0.5, 0]], "relaxed_in": "r²SCAN", "starting_structure": "a calculated one from the Alexandria database"}, "values": {"filled_shells": {"Pd 4d": {"electrons_per_atom": 9.3, "centre_eV": -4.18, "lower_mark_eV": -6.0, "upper_mark_eV": -2.4}, "Al 3p": {"electrons_per_atom": 2.3, "centre_eV": -3.75, "lower_mark_eV": -7.8, "upper_mark_eV": -0.7}}, "states_at_the_fermi_level_per_eV_per_atom": 0.26, "mean_states_per_eV_per_atom_in_ranges_from_the_fermi_level": {"−1.5 to 0 eV": 0.36, "−0.3 to 0 eV": 0.29, "0 to 0.3 eV": 0.23, "0 to 1.5 eV": 0.24}, "shares_at_the_fermi_level_percent": {"Al 3p": 52, "Pd 4d": 19, "Ca 3d": 11, "the rest": 19}, "states_at_the_fermi_level_per_eV_per_atom_of_its_element": {"Ca 3d": 0.36, "Pd 4d": 0.16, "Al 3p": 0.22}}, "ground_state": {"method": "r²SCAN", "program": "our DFT code", "energy_above_hull_meV_per_atom": 33, "magnetic_order": "none"}, "notes_on_the_results": {"notes": ["Within 1.5 eV of the Fermi level the density of states, per eV and atom and averaged over about 0.1 eV, is highest (0.44) at −1.35 eV. Within 1.5 eV of the Fermi level it is lowest (0.22) at +1.40 eV."]}, "run_times": {"this_property": ["Our DFT code, r²SCAN single point with density of states, 2 runs (13 atoms, 8×8×8 k-mesh, 14×14×14 k-mesh for the density of states): 24 s each on 16 vCPUs (AMD EPYC).", "Of these, the runs added for the analysis of the shells (methods run: r²SCAN) used 6.4 vCPU-minutes.", "Of these, the runs added for the analysis of the Fermi level (methods run: r²SCAN) used 6.4 vCPU-minutes.", "A calculation may also rest on runs that weren't added for it."]}}